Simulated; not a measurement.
{"formula": "Ca5PbTe6", "space_group": "C2/m", "property": "relaxed structure and formation energy", "method": {"name": "r²SCAN+rVV10", "program": "dft"}, "notes": ["A learned potential took the relaxation's first steps, and DFT finished it. No distortion of lower symmetry was looked for, except any that an order of spins or orbitals brings, so the crystal may be unstable against one.", "The values with spin–orbit coupling rest on a further run, with no atom moved. All the others leave it out. In our tests on four compounds of Pb, formation energies lay 0.12 eV per atom below measured enthalpies on average without the coupling, and 0.03 below with it.", "The hull is built from a list of measured and predicted phases of these elements, in the same method. Most of those were relaxed by a learned potential and then loosely by DFT, which in a few left the potential's cell as it was.", "Without spin–orbit coupling, which lowers free atoms of Tl, Pb, Bi and Po, the cohesive energy is too high.", "A label such as Ca1 counts that element's sites, in the structure's order.", "The formation energy is relative to fcc Ca, fcc Pb and trigonal Te.", "Our list of phases has no other structure of this formula, so none was compared.", "The gap in r²SCAN+rVV10 is typically 20 to 30% too narrow, by our tests.", "With spin–orbit coupling a gap in r²SCAN+rVV10 is usually too narrow, so it needn't be nearer the real one than the gap without."], "structure": {"cell": {"a": 7.815, "b": 13.535, "c": 7.811, "beta": 109.47}, "sites": [["Ca", "2a", 0, 0, 0], ["Ca", "4g", 0, 0.3357, 0], ["Ca", "4h", 0, 0.1674, 0.5], ["Pb", "2d", 0, 0.5, 0.5], ["Te", "4i", 0.2461, 0, 0.7516], ["Te", "8j", 0.2467, 0.1688, 0.247]], "relaxed_in": "r²SCAN+rVV10", "before_relaxation": {"source": "a calculated one from the Alexandria database", "space_group": "C2/m", "cell": {"a": 7.877, "b": 13.644, "c": 7.874, "beta": 109.47}, "sites": [["Ca", "2a", 0, 0, 0], ["Ca", "4g", 0, 0.3359, 0], ["Ca", "4h", 0, 0.1676, 0.5], ["Pb", "2d", 0, 0.5, 0.5], ["Te", "4i", 0.2453, 0, 0.752], ["Te", "8j", 0.2463, 0.1691, 0.2468]]}}, "values": {"formation_energy_eV_per_atom": -1.676, "energy_above_hull_meV_per_atom": 11, "cohesive_energy_eV_per_atom": 4.11, "band_gap_eV": 2.25, "gap_is_direct": false, "least_direct_gap_eV": 2.64, "density_g_per_cm3": 5.0, "volume_Å3_per_atom": 32.46, "magnetic_order": "none", "formation_energy_with_spin_orbit_eV_per_atom": -1.651, "band_gap_with_spin_orbit_eV": 1.98, "least_direct_gap_with_spin_orbit_eV": 2.29, "dimensions_of_bonding": 3, "is_polar": false, "nearest_neighbours_Å": {"Ca–Te": 3.15, "Pb–Te": 3.23}, "neighbours": {"Ca1": "6 Te (2 at 3.15 and 4 at 3.19 Å) [CaTe₆ octahedron]", "Ca2": "6 Te (2 at 3.17, 2 at 3.18 and 2 at 3.19 Å) [CaTe₆ octahedron]", "Ca3": "6 Te (2 at 3.18 and 4 at 3.19 Å) [CaTe₆ octahedron]", "Pb": "6 Te at 3.23 Å [PbTe₆ octahedron]", "Te1": "5 Ca (1 at 3.15, 2 at 3.18 and 2 at 3.19 Å) and 1 Pb at 3.23 Å", "Te2": "5 Ca (1 at 3.17, 1 at 3.18 and 3 at 3.19 Å) and 1 Pb at 3.23 Å"}, "lowest_mixture_of_other_formulas": [{"formula": "CaTe", "space_group": "Fm-3m", "share_of_atoms": 0.833, "formation_energy_eV_per_atom": -1.927, "structure_is_from": "the Materials Project"}, {"formula": "PbTe", "space_group": "Fm-3m", "share_of_atoms": 0.167, "formation_energy_eV_per_atom": -0.489, "structure_is_from": "the Materials Project"}], "energy_above_that_mixture_meV_per_atom": 11}, "notes_on_the_results": {"notes": ["Through their 6 Te, Ca1 and Ca2 each share edges with 10 Ca and 2 Pb, and corners with 4 Ca (Ca–Te–Ca 178 to 179°) and 2 Pb. Through its 6 Te, Ca3 shares edges with 9 Ca and 3 Pb, and corners with 6 Ca (Ca–Te–Ca 178 to 179°). Through its 6 Te, Pb shares edges with 12 Ca, and corners with 6 Ca.", "The relaxed crystal is itself among the listed phases, one from Alexandria.", "No moments survive from a start with parallel spins.", "The band gap is indirect, from Γ to the zone-boundary point k = (0, 1, 0). The least direct gap lies at the zone-boundary point k = (0, 1, 0). Here k is in the reciprocal axes of the conventional cell."], "on_the_method": {"known_error": "On compounds with a large volume per atom in our tests, it missed measured formation enthalpies by 0.06 eV per atom and volumes by 1.7% on average. Its competing phases and elements may have used any of our builds. Put on one zero, their energies agreed within 0.13 meV per atom in nine of ten, but about one magnetic run in fifty ended in another state."}}, "run_times": {"relaxation_and_ground_state": ["The learned potential PET-MAD, first guess at the structure, which DFT may not use (12 atoms): 9 s on 4 vCPUs (AMD EPYC).", "r²SCAN+rVV10 single point, 2 runs (12 atoms, 3×3×3 k-mesh): 14 s and 30 s (spin-polarised) on 4 vCPUs (Intel Xeon).", "r²SCAN+rVV10 single point (12 atoms, 5×5×5 k-mesh): 10 s on 16 vCPUs (Intel Xeon).", "r²SCAN+rVV10 relaxation (12 atoms, 3×3×3 k-mesh, 4 steps): 11 s on 16 vCPUs (Intel Xeon).", "r²SCAN+rVV10 single point with band energies, 3 runs (12 atoms, 3×3×3 k-mesh): from 9 s (bands at 30 k-points) to 19 s (bands at 81 k-points) on 16 vCPUs (Intel Xeon), summing to 40 s.", "r²SCAN+rVV10+SOC single point with band energies, 2 runs (12 atoms, 3×3×3 k-mesh): 18 s (bands at 10 k-points) and 24 s (with a search for the band edges over many further k-points) on 16 vCPUs (Intel Xeon).", "Together these used 31 vCPU-minutes."]}}